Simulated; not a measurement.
{"formula": "CsBiCuBr6", "space_group": "P1", "property": "Bader charges", "method": {"name": "r²SCAN+U+rVV10 (U = 3 eV on Cu), with Bader's analysis of the density", "program": "our DFT code", "known_error": "In our tests on over 100 crystals, our DFT code's and VASP's mean charges of an element differed by 0.01 e in the median, and by about 0.3 e at most, in perchlorates, where our DFT code's match a calculation with all the electrons."}, "notes": ["Sites are numbered by element in the order of the structure's list, and are given only where an element's atoms differ by 0.05 e or more.", "A Bader charge is not an oxidation state: in a salt it's usually smaller, and in an alloy it also counts how the atoms share the space.", "Our own script averages the atoms' charges, and gives any maximum of the density on a bond between two like atoms of a non-metal or metalloid to those atoms.", "The values leave out spin–orbit coupling.", "The remaining notes are on the crystal's structure and ground state.", "In our tests on five chlorides and bromides, the gap in r²SCAN with a U was up to 1.5 eV too narrow.", "r²SCAN+U+rVV10 can choose the wrong magnetic order, or give one to a crystal that really has none.", "Where Cu is beyond divalent, the gap and the moments can be false: r²SCAN with a U gave both to LaCuO₃, whose films are paramagnetic metals (Wang et al., arXiv:2504.07369, 2025)."], "caution": "The crystal's structure or ground state is in some doubt; see the notes after the results.", "values": {"mean_charges_e": {"Cs": 0.87, "Bi": 1.52, "Cu": 0.79, "Br": -0.53}, "charges_of_unlike_sites_e": {"Br1": -0.51, "Br2": -0.48, "Br3": -0.56, "Br4": -0.5, "Br5": -0.54, "Br6": -0.57}, "mean_basin_volumes_Å3": {"Cs": 38.9, "Bi": 21.9, "Cu": 12.6, "Br": 37.6}}, "structure": {"cell": {"a": 6.736, "b": 6.687, "c": 7.001, "alpha": 94.72, "beta": 102.29, "gamma": 101.24}, "sites": [["Cs", "1a", 0, 0, 0], ["Bi", "1a", 0.4716, 0.5595, 0.5496], ["Cu", "1a", 0.879, 0.2826, 0.4308], ["Br", "1a", 0.0769, 0.566, 0.2955], ["Br", "1a", 0.2098, 0.1808, 0.5798], ["Br", "1a", 0.4268, 0.7663, 0.883], ["Br", "1a", 0.5645, 0.3222, 0.2053], ["Br", "1a", 0.7118, 0.9174, 0.4356], ["Br", "1a", 0.8301, 0.4479, 0.7614]], "relaxed_in": "r²SCAN+U+rVV10 (U = 3 eV on Cu)", "starting_structure": "a calculated one from the Alexandria database"}, "ground_state": {"method": "r²SCAN+U+rVV10", "program": "our DFT code", "energy_above_hull_meV_per_atom": 53, "magnetic_order": "ferromagnetic", "kind_of_order_is_decided_in_this_method": false}, "notes_on_the_results": {"notes": ["The remaining notes are on the crystal's structure and ground state.", "The crystal's relaxation moved far from the starting structure.", "The magnetic order is undecided, since the lowest states are too close to rank with confidence.", "The gap depends on the order: in r²SCAN+U+rVV10 and on the same k-points, another state, with opposed spins and no net moment, has a gap that is 0.07 eV wider."]}, "run_times": {"this_property": ["Our DFT code, r²SCAN+U+rVV10 single point with Bader charges (9 atoms, 144 k-points, spin-polarised): 2.0 min on 16 vCPUs (Intel Xeon)."]}}